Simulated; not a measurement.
{"fragment": "Co(Me-amd)2", "formula": "CoC8H18N4", "abbreviations": {"Me-amd": "N,N'-dimethylacetamidinate, C4H9N2"}, "face": "CoSi(100)", "about": "Part of a network of reactions for the thermal atomic layer deposition of CoSi on itself. The slab was cut from the crystal at rev-vdW-DF2's lattice (a = 4.419 Å), and is 7.5 Å thick, with its lowest 50% of atoms held and Co and Si outermost. In rev-vdW-DF2 it had the lowest surface energy, by only 1 to 3%, of 29 endings of 6 low-index faces that aren't polar, each in its smallest cell, at chemical potentials midway between those of the film's equilibria with its two neighbouring solids. In rev-vdW-DF2's tests of this slab with Cl, CO and an adatom, a finer k-mesh than the energies' moved an energy of adsorption by up to 0.008 eV (0.5%), a wider cell (where the site was the same) by 0.005 eV (0.3%), and more held layers by 0.01 eV (0.7%), where the percentages are of those energies' mean size. The clean slab has no moment in rev-vdW-DF2, but r²SCAN+rVV10 has a magnetic state that is 20 meV an atom lower, which isn't used.", "method": "Plane-wave PAW DFT. rev-vdW-DF2 made the structures and vibrations, from starts that learned potentials proposed, and r²SCAN+rVV10, optB88-vdW and RPBE are single points on those structures. optB88-vdW is close kin to rev-vdW-DF2, so their agreement shows little, and RPBE has no dispersion, so it binds large fragments too weakly. A star marks what is adsorbed. Each fragment is alone in its cell on a clean face, where a film that grows is crowded and rough. Energies are electronic, with no zero-point energy unless they say so. The slab is Co64Si64, with its lowest 64 atoms held, in a cell of 1.56 nm² by 25 Å, with a dipole correction. Its k-mesh is 2×2 shifted for structures and 2×2 shifted for energies, which are extrapolated from a Gaussian smearing of 0.2 eV. Each energy had a search for lower electronic states. rev-vdW-DF2's also tested for a magnet, and the other methods have spin only where it found one. Free molecules and solids were relaxed in rev-vdW-DF2 too, in cells and meshes of their own, and each method has one cutoff for them and the slab. Atoms count as bonded within 1.22 times the sum of their covalent radii plus 0.1 Å, and hollows of different stacking aren't told apart. Wavenumbers are with the slab held still, so by the reduced mass the stretch of a bond to one of its atoms is too low, by up to about half where that atom is much the lighter.", "search": "The learned potential PET-MAD relaxed 112 starts, which were made by bringing the free molecule down onto the face, and as that could put its centre on the slab, 72 more that were docked. It then tried 96 changes to the lowest. Another learned potential relaxed 144 more starts. DFT relaxed 5 of the proposed structures. Its state came from none of those searches' starts, but from a second search or a saddle's descent.", "known_errors": ["Against 9 binding energies of H, O and small molecules on Ru, Rh and Ir, derived from measurements, the mean absolute error was 0.33 eV (29% of the mean size) in rev-vdW-DF2, 0.49 (43%) in r²SCAN+rVV10, 0.33 (29%) in optB88-vdW and 0.29 (25%) in RPBE. In rev-vdW-DF2, all of them were too strong. RPBE's error is mostly that of NH₃ and two alkanes, which it binds too weakly or not at all. In rev-vdW-DF2, 7 differences between them of over 0.2 eV (0.61 on average) were 25% off, and 100% had the right sign. So rev-vdW-DF2 missed our pass mark (0.2 eV and 25%, with differences under 50% off and 85% right in sign). Trends between faces are barely tested. No measured case had a halogen, a precursor or a large ligand, or was on Mo or a compound.", "In all 26 whole reactions that were checked against tabulated enthalpies (of metal halides, carbonyls and RuO₄), all four methods put the way from the gaseous precursor to the film too far uphill, by a mean 1.6 to 1.9 eV a molecule (47% to 57% of the mean size). Their spread doesn't show this error, and how it's shared among the steps is unknown.", "A random 75 early fragments were searched again, about three times as hard and from another seed. In rev-vdW-DF2 that found a state over 0.1 eV lower (3% of a mean formation energy) in 6 of them, by at most 0.8 eV. The larger ones among them had had about 50 to 65 starts on PET-MAD, where later ones have 112."], "adsorption_energy_eV": {"reaction": "Co(Me-amd)2(g) → Co(Me-amd)2*", "unpaired_electrons_in_the_gas": 1, "rev-vdW-DF2": -4.86, "r²SCAN+rVV10": -4.98, "optB88-vdW": -4.9, "RPBE": -2.43, "range": "2.55 eV, 59% of their mean size (0.12 eV without RPBE)", "signs": "agree"}, "formation_energy_eV": {"reaction": "Co(solid) + 8 CH4(g) + 4 NH3(g) → Co(Me-amd)2* + 13 H2(g)", "rev-vdW-DF2": 5.79, "optB88-vdW": 5.47, "RPBE": 9.82, "range": "4.35 eV, 62% of their mean size (0.32 eV without RPBE)", "signs": "agree"}, "desorption": {"about": "Whole, by detailed balance with an ideal gas, assuming that every collision sticks with no barrier, on 15 sites a nm². It may react sooner. The adsorbate's atoms vibrate harmonically on a rigid slab, with imaginary modes and those under 50 cm⁻¹ raised to that, which understates the entropy of what is loosely bound.", "°C": [200, 300, 400], "rev-vdW-DF2_zero_point_change_on_adsorbing_eV": 0.13, "free_energy_of_adsorption_at_10_Pa_eV": {"rev-vdW-DF2": [-2.91, -2.52, -2.13], "r²SCAN+rVV10": [-3.03, -2.64, -2.26], "optB88-vdW": [-2.95, -2.56, -2.17], "RPBE": [-0.48, -0.09, 0.29]}, "log10_rate_constant_per_s": {"rev-vdW-DF2": [-27.3, -18.5, -12.3], "r²SCAN+rVV10": [-28.6, -19.6, -13.2], "optB88-vdW": [-27.7, -18.8, -12.6], "RPBE": [-1.4, 2.9, 5.9], "range": [27.2, 22.5, 19.1], "range_without_RPBE": [1.3, 1.1, 0.9]}}, "in_rev-vdW-DF2": {"bonded": "Co to 3 Co and 2 Si; N to 1 Co (×2); N to 1 Si", "bonds_to_the_slab_Å": {"Co1–Si(s)": [2.21, 2.21], "Co1–Co(s)": [2.49, 2.62, 2.66], "N12–Co(s)": [1.96], "N21–Si(s)": [1.87], "N27–Co(s)": [1.96]}, "own_bonds_Å": {"Co1–N6": 1.9, "C2–N6": 1.46, "N6–C7": 1.34, "C7–C8": 1.51, "C7–N12": 1.33, "N12–C13": 1.46, "C17–N21": 1.46, "N21–C22": 1.34, "C22–C23": 1.5, "Co1–N27": 2.18, "C22–N27": 1.36, "N27–C28": 1.48}, "bader_charge_e": -0.97, "bader_charges_e": {"Co1": 0.12, "C2": 0.33, "N6": -1.11, "C7": 1.01, "C8": 0.01, "N12": -1.09, "C13": 0.32, "C17": 0.32, "N21": -1.38, "C22": 0.97, "C23": 0.02, "N27": -1.09, "C28": 0.3}, "work_function_eV": {"clean": 4.79, "with_it": 3.37}, "d_band_centre_of_the_bonded_atoms_when_clean_eV": -1.15, "moment_of_the_cell_μB": 1.55, "largest_move_of_a_slab_atom_Å": 0.28, "wavenumbers_cm-1": "54 65 70 80 91 100 113 121 140 145 165 177 193 204 206 210 223 238 250 252 262 270 293 320 330 376 383 417 441 524 530 553 556 618 637 813 816 952 966 1000 1002 1014 1024 1068 1079 1080 1089 1104 1109 1128 1134 1142 1148 1339 1349 1358 1365 1369 1376 1396 1400 1411 1412 1424 1425 1430 1434 1438 1444 1447 1448 1458 1464 1480 1486 2842 2887 2907 2912 2939 2943 2944 2952 2970 2980 2985 2996 2999 3018 3030 3032 3056 3068", "poses_and_their_eV_above_it_on_the_structures_mesh": [["Co to 3 Co and 2 Si; N to 1 Co (×2); N to 1 Si", 0.0], ["Co to 3 Co and 2 Si; N to 1 Co (×2); N to 1 Si (×2)", 0.14], ["Co to 3 Co and 2 Si; N to 1 Co (×2); N to 1 Si", 0.33], ["Co to 1 Co and 1 Si; N to 1 Co (×2); N to 1 Si", 0.96], ["Co to 2 Co and 1 Si; N to 1 Co (×2); C to 1 Co; N to 1 Si", 1.11]], "structure_Å": "Co1 0.00 0.00 1.13; C2 -0.68 1.49 3.46; H3 -0.77 2.59 3.36; H4 -0.63 1.23 4.53; H5 -1.60 1.06 3.04; N6 0.46 0.96 2.70; C7 1.70 1.39 2.95; C8 1.99 2.20 4.20; H9 1.09 2.74 4.53; H10 2.78 2.93 4.02; H11 2.31 1.55 5.03; N12 2.68 1.10 2.09; C13 4.05 1.29 2.56; H14 4.42 2.32 2.34; H15 4.15 1.11 3.64; H16 4.70 0.59 2.03; C17 -4.31 -1.34 2.68; H18 -4.47 -2.18 3.37; H19 -4.36 -0.39 3.24; H20 -5.12 -1.35 1.94; N21 -3.03 -1.48 1.97; C22 -1.90 -1.70 2.66; C23 -1.94 -1.78 4.16; H24 -2.05 -2.83 4.47; H25 -1.01 -1.40 4.60; H26 -2.78 -1.21 4.58; N27 -0.74 -1.87 1.99; C28 0.42 -2.35 2.78; H29 0.69 -1.65 3.59; H30 1.28 -2.45 2.11; H31 0.20 -3.35 3.21; Co(s) -1.45 0.18 -0.88; Si(s) 0.78 -0.78 -0.78; Si(s) 0.13 1.92 0.03; Co(s) 2.38 0.73 0.19; Co(s) -0.72 -2.29 0.08; Si(s) -2.92 -1.30 0.12"}, "doubts": ["Some of these results are doubtful; see the notes after them."], "notes_on_the_results": {"doubts": ["It has a moment, but r²SCAN+rVV10 would make the whole slab a magnet. So that method ran without spin, and its energy includes rev-vdW-DF2's change with spin, of -0.06 eV.", "The solid metal has r²SCAN+rVV10's own change with spin, which is larger than rev-vdW-DF2's. So no energy against it is given in that method where the surface takes rev-vdW-DF2's.", "Each method takes the free molecule at its own lowest spin, with 1 unpaired electron in rev-vdW-DF2, but 3 in r²SCAN+rVV10. On the surface they all began from rev-vdW-DF2's spin, so one that favours another may bind it too weakly, by up to several tenths of an eV."]}, "run_times": ["a search for a fragment's poses with the learned potential PET-MAD (159 atoms): 3,220 s on 16 vCPUs (AMD EPYC).", "relaxations with a learned potential, and not DFT (159 atoms): 58 s on one shared H100.", "rev-vdW-DF2 relaxation of a slab, 6 runs (128 to 159 atoms): 64 to 1,325 s each on 16 vCPUs (AMD EPYC).", "rev-vdW-DF2 single point on a slab, with a search for lower electronic states, 4 runs (128 to 159 atoms): 55 to 1,913 s each on 16 vCPUs (AMD EPYC).", "r²SCAN+rVV10 single point on a slab, with a search for lower electronic states, 2 runs (128 to 159 atoms): 196 to 235 s each on 16 vCPUs (AMD EPYC).", "optB88-vdW single point on a slab, with a search for lower electronic states, 2 runs (128 to 159 atoms): 63 to 872 s each on 16 vCPUs (AMD EPYC).", "RPBE single point on a slab, with a search for lower electronic states, 2 runs (128 to 159 atoms): 44 to 1,159 s each on 16 vCPUs (AMD EPYC, Intel Xeon).", "rev-vdW-DF2 force constants of an adsorbate by finite differences in the DFT code, 6 runs (159 atoms): 1,635 to 4,372 s each on 16 vCPUs (AMD EPYC, Intel Xeon)."]}